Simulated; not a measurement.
{"formula": "LiAgNp2O2Te2", "space_group": "P-4m2", "property": "band gap", "method": {"name": "HSE06, without phonons or spin–orbit coupling", "program": "dft", "known_error": "We have no test on such magnets, and in our tests on four magnetic dioxides of actinides HSE06 missed the measured gap by 0.3 eV on average."}, "notes": ["Whether the gap is direct is judged in the zone of the magnetic cell, which is 4 times as large as the crystal's primitive cell and folds its bands.", "Spin–orbit coupling, which is left out, splits a partly filled f shell, and may change this gap markedly.", "The remaining notes are on the crystal's structure and ground state.", "A partly filled 5f shell has several states in r²SCAN, and a calculation can end in one that is up to 0.1 eV per atom above the lowest, with another gap and another ranking of the magnetic orders.", "The ground state's moments on neptunium are the spins alone, without the orbital moments that spin–orbit coupling brings. The real moments on neptunium, and their order, may be quite different, or they may vanish.", "r²SCAN puts the filled 5f levels of neptunium too high and the empty ones too low, so the real gap may be much wider than r²SCAN's.", "r²SCAN can choose the wrong magnetic order, or give one to a crystal that really has none."], "caution": "The crystal's structure or ground state is in some doubt; see the notes after the results.", "values": {"band_gap_eV": 2.38, "gap_type": "indirect", "least_direct_gap_eV": 2.45, "band_gap_with_spin_orbit_eV": null}, "structure": {"cell": {"a": 4.138, "c": 9.802}, "sites": [["Li", "1a", 0, 0, 0], ["Ag", "1b", 0.5, 0.5, 0], ["Np", "2g", 0, 0.5, 0.3803], ["O", "1c", 0.5, 0.5, 0.5], ["O", "1d", 0, 0, 0.5], ["Te", "2g", 0, 0.5, 0.8046]], "relaxed_in": "r²SCAN", "starting_structure": "a calculated one from the Open Quantum Materials Database"}, "ground_state": {"method": "r²SCAN", "program": "dft", "energy_above_hull_meV_per_atom": 13, "band_gap_eV": 1.34, "band_gap_with_spin_orbit_eV": 1.12, "magnetic_order": "antiferromagnetic"}, "notes_on_the_results": {"notes": ["HSE06 with spin–orbit coupling isn't set up here for magnets. The change that the coupling makes in r²SCAN would leave a gap of 2.16 eV, but what it does to this partly filled shell there needn't hold in HSE06.", "The remaining notes are on the crystal's structure and ground state.", "The ground state's band edges weren't searched for again with spin–orbit coupling, so its gap with that may be too wide."]}, "run_times": {"this_property": ["HSE06 single point with band energies (32 atoms, 12 k-points, bands at 5 k-points, spin-polarised): 29 min on 32 vCPUs (Intel Xeon).", "PBEsol+U single point, with its SCF unconverged (32 atoms, 9 k-points, spin-polarised): 7.1 min on 4 vCPUs (Intel Xeon).", "PBEsol+U single point, with its SCF unconverged (32 atoms, 9 k-points, spin-polarised): 23 min on 16 vCPUs (Intel Xeon).", "PBEsol+U single point (32 atoms, 9 k-points, spin-polarised): 6.2 min on 16 vCPUs (AMD EPYC).", "PBEsol+U single point (32 atoms, 9 k-points, spin-polarised): 1.9 min on 4 vCPUs (Intel Xeon).", "PBEsol+U search for the lowest filling of the orbitals (32 atoms, 9 k-points, spin-polarised, light settings): 7.5 min on 16 vCPUs (AMD EPYC).", "HSE06 single point with band energies, with its SCF unconverged, 2 runs (32 atoms, 12 k-points, bands at 5 k-points, spin-polarised): 7.2 to 15 min each on 32 vCPUs (Intel Xeon).", "Together these used 37 vCPU-hours."]}}